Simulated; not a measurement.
{"formula": "ZrSiTe4", "space_group": "Cmc2_1", "property": "lattice thermal conductivity", "of": {"temperature_K": 600}, "method": {"name": "the phonons' Boltzmann equation with three-phonon, four-phonon and isotope scattering, and wave-like tunnelling between branches, on forces from r²SCAN+rVV10", "program": "The DFT code, phono3py 4.13 and FourPhonon 1.3, with our own scripts for the force constants", "known_error": "In our test of r²SCAN+rVV10 near 300 K on 14 crystals of layers or chains, and none of molecules, it was typically a factor of 1.4 from the measured value, and mostly too high."}, "notes": ["The crystal is taken as perfectly ordered, and any mixing of its elements on one kind of site, as in a solid solution, would usually lower the conductivity, and greatly if their masses differ widely.", "The conductivity is a mean over directions, for the perfect lattice as it is at 0 K, whether or not that survives to this temperature.", "The force constants were fitted to the forces in 118 randomly displaced supercells, with Born charges found by perturbation theory with r²SCAN.", "Across weak bonds the value is the least sure: in three layered crystals, other random supercells moved it by 11 to 24%, and the ratio of the best direction to the worst by up to 37%.", "The strongest bonds set the cubic forces' share, which says little of a loosely held atom.", "The carriers' medians are weighted by the heat that each mode carries, and that of the free path needn't be the product of the other two. These medians follow whichever modes still carry the heat, so more scattering can raise them.", "The carriers' speed along a direction is only its part that way, and the figures that name no direction are of the mean.", "Branches are counted from the lowest at each wavevector.", "The phonons' mesh has 850 wavevectors, and a listed mode's share of the heat is that of all its equivalent wavevectors together. The modes nearest Γ also stand for the longer waves that the mesh misses, so their shares, and those of the lowest frequencies, depend on the mesh.", "Tunnelling between branches is in the conductivity, and is left out of the shares of the heat and of the medians.", "An element's sites are numbered in the order in which the structure lists them.", "Wavevectors q are in the reciprocal axes of the conventional cell. After ≡ comes the shortest equivalent one.", "The values leave out spin–orbit coupling.", "The remaining notes are on the crystal's structure and ground state.", "Without spin–orbit coupling, a narrow gap in r²SCAN+rVV10 of a compound of Sb, Te, Hg or Tl can be too wide as well as too narrow."], "values": {"conductivity_W_per_m_K": 2.1, "conductivity_by_axis_W_per_m_K": {"a": 4.2, "b": 0.6, "c": 1.5}, "isotopically_pure_conductivity_W_per_m_K": 2.1, "conductivity_in_100_nm_grains_W_per_m_K": 1.5, "conductivity_by_axis_within_one_100_nm_grain_W_per_m_K": {"a": 3.2, "b": 0.35, "c": 1.0}, "frequency_below_which_heat_is_carried_in_100_nm_grains_cm-1": {"50%": 44, "90%": 89}, "percent_of_heat_by_the_lowest_three_branches_in_100_nm_grains": 58, "lattice_thermal_diffusivity_mm2_per_s": 1.5, "isochoric_heat_capacity_MJ_per_m3_K": 1.4, "heat_carriers": {"median_free_path_nm": 24, "median_speed_km_per_s": 1.7, "median_lifetime_ps": 13, "percent_of_heat_capacity_that_carries_half_the_heat": 1.8}, "heat_carriers_along_the_best_direction": {"median_speed_km_per_s": 1.5, "median_lifetime_ps": 11, "percent_of_heat_capacity_that_carries_half_the_heat": 2.1}, "heat_carriers_along_the_worst_direction": {"median_speed_km_per_s": 1.2, "median_lifetime_ps": 41, "percent_of_heat_capacity_that_carries_half_the_heat": 0.11}, "frequency_below_which_heat_is_carried_cm-1": {"50%": 38, "90%": 77}, "percent_of_heat_by_frequency_cm-1": {"0 to 20": 20, "20 to 40": 34, "40 to 60": 24, "60 to 80": 14, "80 to 100": 3, "100 to 120": 2, "over 120": 4}, "percent_of_heat_by_branch": {"1": 20, "2": 22, "3": 26, "4": 8, "5": 7, "6": 4, "7 to 36": 14}, "modes_that_carry_the_most_heat": [{"branch": 3, "at": "q = (1/17, 1/5, 0)", "equivalent_wavevectors": 4, "frequency_cm-1": 21, "speed_km_per_s": 3.5, "lifetime_ps": 44, "percent_of_heat": 2.3}, {"branch": 3, "at": "q = (1/17, 0, 0)", "equivalent_wavevectors": 2, "frequency_cm-1": 19, "speed_km_per_s": 3.8, "lifetime_ps": 60, "percent_of_heat": 2.2}, {"branch": 3, "at": "q = (1/17, 1/5, 1/5)", "equivalent_wavevectors": 8, "frequency_cm-1": 28, "speed_km_per_s": 3.0, "lifetime_ps": 24, "percent_of_heat": 1.8}, {"branch": 3, "at": "q = (0, 1/5, 0)", "equivalent_wavevectors": 2, "frequency_cm-1": 10, "speed_km_per_s": 2.3, "lifetime_ps": 170, "percent_of_heat": 1.7}, {"branch": 2, "at": "q = (1/17, 0, 0)", "equivalent_wavevectors": 2, "frequency_cm-1": 9, "speed_km_per_s": 2.0, "lifetime_ps": 150, "percent_of_heat": 1.6}, {"branch": 3, "at": "q = (1/17, 0, 1/5)", "equivalent_wavevectors": 4, "frequency_cm-1": 27, "speed_km_per_s": 3.2, "lifetime_ps": 29, "percent_of_heat": 1.5}, {"branch": 2, "at": "q = (1/17, 1/5, 1/5)", "equivalent_wavevectors": 8, "frequency_cm-1": 20, "speed_km_per_s": 2.2, "lifetime_ps": 30, "percent_of_heat": 1.2}, {"branch": 2, "at": "q = (1/17, 1/5, 0)", "equivalent_wavevectors": 4, "frequency_cm-1": 12, "speed_km_per_s": 1.9, "lifetime_ps": 75, "percent_of_heat": 1.1}], "heat_capacity_weighted_anharmonic_linewidth_percent_of_frequency": 2.8, "cubic_forces_at_classical_thermal_displacements_percent_of_harmonic": 25, "four_phonon_percent_of_heat_carrying_phonons_scattering": 9, "tunnelling_percent_of_conductivity": 3}, "structure": {"cell": {"a": 3.977, "b": 16.096, "c": 10.984}, "sites": [["Zr", "4a", 0, 0.1546, 0], ["Si", "4a", 0, 0.2691, 0.1919], ["Te", "4a", 0, 0.1258, 0.7218], ["Te", "4a", 0, 0.2194, 0.4183], ["Te", "4a", 0, 0.3986, 0.6863], ["Te", "4a", 0, 0.4807, 0.4676]], "relaxed_in": "r²SCAN+rVV10", "starting_structure": "a calculated one from the Alexandria database"}, "ground_state": {"method": "r²SCAN+rVV10", "program": "dft", "energy_above_hull_meV_per_atom": 14, "magnetic_order": "none"}, "notes_on_the_results": {"notes": ["The conductivity would be 11% higher without four-phonon scattering, and 5% lower in the relaxation-time approximation.", "Our own correction for the longest sound waves, which phono3py's mesh samples poorly, gives 9% of the conductivity.", "The grains' walls are taken to scatter every phonon. The conductivity in grains includes 0.07 W/(m K) of tunnelling, which was calculated again with the walls' scattering added to the modes' widths. The values by axis within one grain include tunnelling.", "Tunnelling isn't calculated again for the mean values without four-phonon scattering and with one isotope of each element, but is held at 0.07 W/(m K).", "By the fitted force constants, the lowest optical mode at Γ is 43 cm⁻¹, moving the atoms mostly along a, with 85% of its kinetic energy on Te (30% on Te3 and 29% on Te4) and 15% on Zr; and the lowest mode of the waves that double the cell, at the zone-boundary point q = (1, 0, 0) ≡ (0, 1, 0), is 22 cm⁻¹, moving the atoms mostly along a, with 81% of its kinetic energy on Te (23% on Te3 and 21% on Te2) and 15% on Zr. Under 40 cm⁻¹ the fit can be off by tens of cm⁻¹, and can hide a weak instability. A mode can be low because its atoms are heavy, so these shares needn't show which atom is held most loosely.", "A separate calculation of its harmonic spectrum, by frozen waves, found no imaginary mode at its own wavevectors."]}, "run_times": {"this_property": ["Drawing of randomly displaced supercells: 1 s on 4 vCPUs (Intel Xeon).", "r²SCAN+rVV10 single point, 122 runs: from 6 s (36 atoms, 2×2×2 k-mesh) to 42 s (60 atoms, 18 k-points) on 16 vCPUs, summing to 29 min.", "r²SCAN DFPT permittivity and Born charges with their ground state (12 atoms, 120 k-points, 810-point k-mesh for the density and further k-points of its own for the field's response): 4.3 min on 16 vCPUs (Intel Xeon).", "phono3py and FourPhonon, phonon Boltzmann transport with three-phonon scattering and randomly sampled four-phonon processes, after a fit of force constants to given forces (12 atoms, 850 three-phonon q-points): 5.5 min on 16 vCPUs (AMD EPYC).", "Together these used 10 vCPU-hours."]}}